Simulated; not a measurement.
{"formula": "La5Ag4Ga", "space_group": "P4/mmm", "property": "magnetic moments under pressure", "method": {"name": "r²SCAN, from cells of slightly less and more volume with the shape and atoms relaxed, at 0 K", "program": "dft", "known_error": "In our tests of r²SCAN on three strongly magnetic metals, the net moment's fall with pressure was within 12% of the measured one in two of them, but three times too small in YFe₂, and in 29 crystals whose d ln m/d ln V was 1 or more, another meta-GGA found no magnetic order in half, and typically differed by a factor of two in the rest."}, "caution": "The crystal's structure or ground state is in some doubt; see the notes after the results.", "values": {"log_moment_slope_with_log_volume": null, "hydrostatic_bulk_modulus_GPa": 54.6}, "structure": {"cell": {"a": 3.799, "c": 19.121}, "sites": [["La", "1a", 0, 0, 0], ["La", "2g", 0, 0, 0.201], ["La", "2g", 0, 0, 0.4034], ["Ag", "2h", 0.5, 0.5, 0.0999], ["Ag", "2h", 0.5, 0.5, 0.2995], ["Ga", "1d", 0.5, 0.5, 0.5]], "relaxed_in": "r²SCAN", "starting_structure": "a calculated one from the Alexandria database"}, "ground_state": {"method": "r²SCAN", "program": "dft", "energy_above_hull_meV_per_atom": 17, "magnetic_order": "ferromagnetic", "kind_of_order_is_decided_in_this_method": false}, "notes_on_the_results": {"notes": ["With 2% less and more volume (steps of 0.02 in ln V), and the shape and atoms relaxed, in the same magnetic order, the pressure changes by +1.14 and −1.05 GPa, which is a bulk modulus of 54.6 GPa. Each 1% of volume changes a by 0.34% and c by 0.32%.", "The moments are too weak for a slope, at 0.038 μB per atom. From the squeezed cell to the stretched one, the integral of the spin density's size is 0.040, 0.038 and 0.036 μB per atom.", "The remaining notes are on the crystal's structure and ground state.", "DFT often gives a metal weak moments that the real one lacks, so this one's may not be real."]}, "run_times": {"this_property": ["r²SCAN relaxation in a fixed cell, 7 runs (10 atoms, 324 k-points, spin-polarised): from 20 s (1 step) to 47 s (3 steps) on 16 vCPUs (AMD EPYC), summing to 3.9 min."]}}